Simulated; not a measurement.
{"formula": "GdMnO3", "space_group": "Pnma", "property": "sound speeds, the Debye temperature, and rough estimates of the thermal conductivity", "method": {"name": "Christoffel's equation for sound, starting from the crystal as relaxed in optB86b-vdW", "program": "VASP 6.6.1", "in_general": "The elastic constants, from strained cells in the ground state's own method, give the speeds and the Debye temperature. Cahill's model gives the conductivity of a glass, and Slack's formula a rough one for the crystal, with no scattering calculated and the anharmonicity guessed from Poisson's ratio. In our test on 51 measured crystals, with r²SCAN's elastic constants, Slack's was typically off by a factor of 2.6, either way. The ground state's own program gives the stresses. Our own scripts fit the elastic constants to them, and apply the published formulas.", "caveats": ["The ground state's runs didn't search the filling of the open d or f shell, so a state of lower energy, perhaps with a gap, may have been missed."]}, "values": {"longitudinal_sound_speed_of_a_polycrystal_in_km/s": null, "shear_sound_speed_of_a_polycrystal_in_km/s": null, "Debye_mean_of_the_sound_speeds_in_km/s": null, "highest_sound_speed_in_any_direction_in_km/s": null, "lowest_sound_speed_in_any_direction_in_km/s": null, "acoustic_impedance_of_a_polycrystal_in_MRayl": null, "Debye_temperature_from_the_elastic_constants_in_K": null, "least_lattice_thermal_conductivity_at_300_K_by_Cahill's_model_in_W/(m_K)": null, "lattice_thermal_conductivity_at_300_K_by_Slack's_formula_in_W/(m_K)": null}, "structure": {"cell": {"a": 5.639, "b": 7.596, "c": 5.311}, "sites": [["Gd", "4c", 0.0694, 0.25, 0.4829], ["Mn", "4a", 0, 0, 0], ["O", "4c", 0.4711, 0.25, 0.5989], ["O", "8d", 0.1952, 0.5508, 0.6993]], "relaxed_in": "optB86b-vdW", "starting_structure": "a measured one from the Crystallography Open Database"}, "notes_on_the_results": {"notes": ["Sound, from the elastic constants by VASP's optB86b-vdW: not settled, since a strained cell's calculation failed."]}, "run_times": {"this_calculation": ["The learned potential PET-OMat, finite-difference Hessian to precondition DFT's relaxation (20 atoms): 12 s on 4 vCPUs (AMD EPYC).", "VASP, optB86b-vdW relaxation in a fixed cell for the elastic constants, unfinished (20 atoms, 880 k-points, spin-polarised): 5.0 h on 32 vCPUs (AMD EPYC).", "Together these used 160 vCPU-hours."]}}